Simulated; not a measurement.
{"formula": "Bi", "space_group": "Cmcm", "property": "plasma frequency and Fermi velocity", "method": {"name": "r²SCAN+rVV10", "program": "The DFT code and BoltzTraP2 26.3.1", "known_error": "In our tests on 28 metals, its plasma frequencies missed the measured ones by 13% in the median and were mostly too high, most of all in the magnets Fe and FeSn, at 1.7 and 2.6 times the measured."}, "caution": "Some of these results are doubtful; see the notes after them.", "values": {"plasma_frequency_eV": null, "rms_fermi_velocity_1e5_m_per_s": null, "resistivity_times_mean_free_path_1e-16_ohm_m2": null}, "structure": {"cell": {"a": 4.546, "b": 12.866, "c": 4.603}, "sites": [["Bi", "4c", 0, 0.1166, 0.25], ["Bi", "4c", 0, 0.354, 0.25]], "relaxed_in": "r²SCAN+rVV10", "starting_structure": "a calculated one from the Open Quantum Materials Database"}, "ground_state": {"method": "r²SCAN+rVV10", "program": "dft", "energy_above_hull_meV_per_atom": 75, "magnetic_order": "none"}, "notes_on_the_results": {"notes": ["The sums over the Fermi surface are at 300 K, without spin–orbit coupling. The plasma frequency is Drude's, unscreened. All electrons are taken to have one mean free path λ, which isn't calculated. Correlations that make electrons heavier are left out. The figures below failed a check, so they are only a guide, and aren't given as values.", "The plasma frequency is 7.75 eV along c, 7.19 along a and 2.96 along b, with a root mean square of 6.34. The root-mean-square velocity is 10.6 × 10⁵ m/s. On their own k-mesh, these sums have 0.46 states per eV and atom at the Fermi level.", "The resistivity times λ is 10.6 × 10⁻¹⁶ Ω m² along c, 12.0 along a and 38.9 along b, with a harmonic mean of 14.8.", "These figures aren't settled: between the two densest k-meshes that were used, the lowest, the middle and the highest plasma frequency differ by 0.05, 0.53 and 0.62 eV, and their root mean square by 7%.", "These figures fail our check of the slopes at some points, where the interpolated ones are about 12% too shallow.", "The remaining notes are on the crystal's structure and ground state.", "Another structure of this formula, a measured one (COD 9009658) in space group R-3m, lies 75 meV per atom below the crystal.", "Spin–orbit coupling takes the ground state's density of states at the Fermi level from 0.37 to 0.45 per eV per atom."]}, "run_times": {"this_property": ["r²SCAN+rVV10 single point with band energies (4 atoms, 324 k-points, bands at 112 k-points): 15 s on 4 vCPUs (Intel Xeon).", "r²SCAN+rVV10 single point with band energies, 14 runs (4 atoms, 324 k-points): from 6 s (bands at 320 k-points) to 34 s (bands at 3,239 k-points) on 16 vCPUs, summing to 3.7 min.", "BoltzTraP2, band interpolation and Boltzmann transport, 4 runs (4 atoms): from 10 s (5 bands, 112 irreducible k-points) to 27 s (7 bands, 1,708 irreducible k-points) on 4 vCPUs (AMD EPYC), summing to 67 s.", "BoltzTraP2, band interpolation and Boltzmann transport, 2 runs (4 atoms): 96 s (7 bands, 4,665 irreducible k-points) and 11 min (6 bands, 12,957 irreducible k-points) on 32 vCPUs (AMD EPYC).", "Together these used 7.5 vCPU-hours."]}}